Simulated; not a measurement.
{"formula": "PdZr2S4", "space_group": "Fd-3m", "property": "relaxed structure and formation energy", "method": {"name": "r²SCAN", "program": "dft", "known_error": "On compounds other than oxides and halides in our tests, it missed measured formation enthalpies by 0.06 eV per atom and volumes by 1.6% on average. Its competing phases and elements may have used any of our builds. Put on one zero, their energies agreed within 0.13 meV per atom in nine of ten, but about one magnetic run in fifty ended in another state."}, "notes": ["A learned potential took the relaxation's first steps, and DFT finished it. No distortion of lower symmetry was looked for, except any that an order of spins or orbitals brings, so the crystal may be unstable against one.", "The hull is built from a list of measured and predicted phases of these elements, in the same method. Most of those were relaxed by a learned potential and then loosely by DFT, which in a few left the potential's cell as it was.", "In our tests the cohesive energies of 22 transition metals missed by 0.4 eV per atom on average, and a compound carries its elements' errors in proportion."], "caution": "Some of these results are doubtful; see the notes after them.", "structure": {"origin_choice": 2, "cell": {"a": 10.544}, "sites": [["Pd", "8a", 0.125, 0.125, 0.125], ["Zr", "16d", 0.5, 0.5, 0.5], ["S", "32e", 0.2552, 0.2552, 0.2552]], "relaxed_in": "r²SCAN", "before_relaxation": {"source": "a calculated one from the Alexandria database", "space_group": "Fd-3m", "origin_choice": 2, "cell": {"a": 10.59}, "sites": [["Pd", "8a", 0.125, 0.125, 0.125], ["Zr", "16d", 0.5, 0.5, 0.5], ["S", "32e", 0.2551, 0.2551, 0.2551]]}}, "values": {"formation_energy_eV_per_atom": -1.496, "energy_above_hull_meV_per_atom": 49, "cohesive_energy_eV_per_atom": 5.4, "band_gap_eV": 0.0, "states_at_fermi_level_per_eV_per_atom": 0.13, "unenhanced_sommerfeld_coefficient_mJ_per_K2_per_mol_of_atoms": 0.31, "density_g_per_cm3": 4.73, "volume_Å3_per_atom": 20.93, "magnetic_order": "none", "dimensions_of_bonding": 3, "is_polar": false, "nearest_neighbours_Å": {"Pd–S": 2.38, "Zr–S": 2.58}, "neighbours": {"Pd": "4 S at 2.38 Å [PdS₄ tetrahedron]", "Zr": "6 S at 2.58 Å [ZrS₆ octahedron]", "S": "1 Pd at 2.38 Å and 3 Zr at 2.58 Å"}, "shortest_distances_of_other_pairs_Å": {"Zr–Zr": 3.73}, "lowest_mixture_of_other_formulas": [{"formula": "ZrS2", "space_group": "P-3m1", "share_of_atoms": 0.827, "formation_energy_eV_per_atom": -1.793, "structure_is_from": "the Materials Project"}, {"formula": "ZrPd8", "space_group": "I4/mmm", "share_of_atoms": 0.092, "formation_energy_eV_per_atom": -0.439, "structure_is_by_analogy": true}, {"formula": "Pd3S", "space_group": "Cmcm", "share_of_atoms": 0.082, "formation_energy_eV_per_atom": -0.27, "structure_is_from": "the Materials Project"}], "energy_above_that_mixture_meV_per_atom": 49}, "notes_on_the_results": {"notes": ["The states at the Fermi level are averaged over about 0.1 eV. Its bands overlap so little that this average may be what gives it most of them, so they and the Sommerfeld coefficient are only rough.", "Through its 4 S, Pd shares corners with 12 Zr. Through its 6 S, Zr shares edges with 6 Zr, and corners with 6 Pd.", "The formation energy is relative to fcc Pd (ferromagnetic in r²SCAN, unlike the real metal; the moments lower that metal by about 10 meV per Pd atom), ω-Zr (lower in r²SCAN than its usual form) and orthorhombic S₈.", "Another structure of this formula, one built by analogy with a form of NiZr₂S₄, in space group Cm, lies 33 meV per atom below the crystal. That structure has a formation energy of −1.529 eV per atom and 21.3 Å³ per atom, and is listed with 7 atoms in its primitive cell. On its own mesh of k-points, that structure's gap is 0.7 eV in r²SCAN (a full calculation, which looks between those k-points, may find it up to 1 eV narrower, or closed).", "No lower state came from starting with parallel or opposed spins.", "It has no gap, as the valence and conduction bands overlap, by at least 0.07 eV.", "Its bands, in r²SCAN, touch or overlap only slightly, and that functional can close a real gap."]}, "run_times": {"relaxation_and_ground_state": ["The learned potential PET-MAD, first guess at the structure, which DFT may not use (14 atoms): 13 s on 4 vCPUs (AMD EPYC).", "r²SCAN single point, 9 runs (14 atoms): from 6 s (128 k-points, light settings) to 15 s (5×5×5 k-mesh, spin-polarised, light settings) on 4 vCPUs, summing to 85 s.", "r²SCAN single point, 2 runs (28 atoms, 64 k-points, spin-polarised, light settings): 8 to 20 s each on 16 vCPUs (AMD EPYC).", "r²SCAN relaxation (14 atoms, 4×4×4 k-mesh, 5 steps): 10 s on 4 vCPUs (AMD EPYC).", "r²SCAN single point with band energies, 2 runs (14 atoms, 6×6×6 k-mesh): 6 s (bands at 47 k-points) and 7 s (bands at 110 k-points) on 16 vCPUs (AMD EPYC).", "r²SCAN single point with band energies, 2 runs (14 atoms, 6×6×6 k-mesh): 10 s (bands at 6 k-points) and 17 s (bands at 13 k-points) on 4 vCPUs.", "Together these used 20 vCPU-minutes."]}}